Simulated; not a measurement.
{"formula": "BaLaBiO4", "space_group": "Imma", "property": "refractive index and optical absorption", "method": {"name": "r²SCAN by independent particles, moved to HSE06's gap, without excitons, local fields, phonons or spin–orbit coupling", "program": "dft", "known_error": "In our tests on 54 crystals with direct gaps over 1.2 eV, it missed the refractive index measured below the gap by 3% on average, while Abbe numbers were about a quarter too high, and absorption near the edge was often only half the measured."}, "notes": ["If p, d or f levels of Bi form a band edge, spin–orbit coupling mixes them, which can brighten a weak or forbidden transition, though not one that parity forbids, and can shrink the spread between polarisations. r²SCAN misplaces the f levels of La, so the transitions from or to them are unreliable.", "The onsets share the error of HSE06's gap. In our tests on 56 compounds of Tl, Pb or Bi, HSE06 without spin–orbit coupling missed the measured gap by 0.5 eV on average, and was usually too wide.", "Coordinates of k are in the reciprocal axes of the conventional cell.", "The remaining notes are on the crystal's structure and ground state.", "With spin–orbit coupling a gap in r²SCAN is usually too narrow, so it needn't be nearer the real one than the gap without."], "caution": "Some of these results are doubtful; see the notes after them.", "values": {"refractive_index_at_long_wavelengths": 2.11, "electronic_permittivity": 4.46, "refractive_index_at_589_nm": 2.19, "refractive_index_at_589_nm_by_polarisation": {"along a": 2.21, "along b": 2.17, "along c": 2.19}, "birefringence_at_long_wavelengths": 0.037, "birefringence_at_589_nm": 0.044, "abbe_number": 19, "onset_of_direct_absorption_at_1_per_μm_eV": 3.82, "onset_above_band_gap_eV": 0.82, "onset_of_direct_absorption_at_10_per_μm_eV": 4.32, "direct_absorption_at_589_nm_per_μm": 0, "efficiency_of_an_ideal_solar_cell_0.5_μm_thick_by_direct_absorption_percent": 0.5}, "structure": {"cell": {"a": 7.265, "b": 7.474, "c": 10.318}, "sites": [["Ba", "4e", 0, 0.25, 0.6239], ["La", "4a", 0, 0, 0], ["Bi", "4c", 0.25, 0.25, 0.25], ["O", "8h", 0, 0.035, 0.2354], ["O", "8i", 0.2142, 0.25, 0.018]], "relaxed_in": "r²SCAN", "starting_structure": "a calculated one from the Alexandria database"}, "ground_state": {"method": "r²SCAN", "program": "dft", "energy_above_hull_meV_per_atom": 111, "magnetic_order": "none"}, "notes_on_the_results": {"notes": ["Every transition is moved up by 0.61 eV, which makes the least direct gap 3.35 eV, as in HSE06. The band gap in HSE06 is 3.00 eV, and without phonons nothing is absorbed between the two.", "The transition across r²SCAN's least direct gap, at the zone-boundary point k = (0, 0.5, 0.5), is weak: its Kane energy 2|p|²/m is 0.05 eV, as a mean over polarisations (0.16 along a, 0.00 along b and 0.00 along c). The first transition at that point whose mean Kane energy is 1 eV or more lies 1.65 eV higher.", "Direct absorption that is under 1 per μm, but can still matter in a thick piece, begins at the least direct gap of 3.35 eV.", "Some polarisation reaches 1 per μm at 3.80 eV, and at 3.93 eV all of them do, a spread of 0.12 eV. By axis, it is first reached at 3.93 eV along a, 3.80 eV along b and 3.83 eV along c.", "Up to 10 eV, the mean ε₂, smoothed, has peaks of 4.4 at 5.2 eV and 7.3 at 6.5 eV.", "Sunlight (AM1.5G) offers 1.9 mA/cm² above the band gap of 3.00 eV, of which a film 500 nm thick on a mirror, with no reflection at its front, absorbs 0.2 by direct transitions. With only the radiative loss of a perfect absorber with that gap, a film's efficiency would be 0.5%. With so indirect a gap a real film also absorbs with a phonon's help, as silicon does, and could be far more efficient.", "Spin–orbit coupling, which is left out, narrows the least direct gap by 0.39 eV, and may move the onsets by as much. A solar cell's efficiency could be far from this one.", "The remaining notes are on the crystal's structure and ground state.", "Without spin–orbit coupling, a wide gap in r²SCAN of an oxide of Bi is typically within about 10% of the measured edge of absorption."]}, "run_times": {"this_property": ["HSE06 single point with band energies (14 atoms, 45 k-points, bands at 6 k-points): 46 s on 16 vCPUs (AMD EPYC).", "r²SCAN single point with independent-particle optics, 2 runs (14 atoms, 4×4×4 k-mesh): 20 s (1 k-point for the optics, 60 empty bands) and 7.8 min (89 empty bands) on 4 vCPUs (AMD EPYC).", "Together these used 45 vCPU-minutes."]}}